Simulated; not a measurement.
{"formula": "BaAg2Pa2S7", "space_group": "I4/mmm", "property": "spin–orbit splittings at the band edges", "method": {"name": "r²SCAN with spin–orbit coupling", "program": "dft", "known_error": "In our tests on 11 semiconductors with no atom heavier than tellurium, r²SCAN's split-off energies were typically 5% under the measured ones (in Carrier and Wei, arXiv:cond-mat/0403409), while its gaps are usually too narrow, and its spin splittings have had only one test against measurement (Sakano et al., arXiv:1205.3005)."}, "notes": ["The bands, and so the gap, were made self-consistent with spin–orbit coupling, with no atom moved.", "The crystal has an inversion, which with time reversal keeps every level twofold, so no band's spins are split.", "Coordinates of k are in the reciprocal axes of the conventional cell.", "The remaining notes are on the crystal's structure and ground state.", "Few compounds of Pa have been made, so a missing competing phase is likelier than usual.", "The ground state's two gaps alone don't show whether spin–orbit coupling has inverted the bands.", "r²SCAN+rVV10 puts Cu's and Ag's filled d levels too high, so such a compound's gap is typically 0.6 to 1.1 eV too narrow, and can close.", "With spin–orbit coupling a gap in r²SCAN+rVV10 is usually too narrow, unless the bands are inverted, so it needn't be nearer the real one than the gap without."], "caution": "Some of these results are doubtful; see the notes after them.", "values": {"r²SCAN_gap_without_the_coupling_eV": 0.47, "r²SCAN_gap_with_the_coupling_eV": 0.25, "valence_top_at": "zone-boundary point k = (0.5, 0.5, 0)", "conduction_bottom_at": "zone-boundary point k = (0.5, 0.5, 0)", "valence_spin_splitting_meV": 0, "valence_spin_splitting_coefficient_α_eV_Å": 0, "conduction_spin_splitting_meV": 0, "conduction_spin_splitting_coefficient_α_eV_Å": 0}, "structure": {"cell": {"a": 5.298, "c": 20.449}, "sites": [["Ag", "4d", 0, 0.5, 0.25], ["Ba", "2a", 0, 0, 0], ["Pa", "4e", 0, 0, 0.3718], ["S", "2b", 0, 0, 0.5], ["S", "4e", 0, 0, 0.2481], ["S", "8g", 0, 0.5, 0.1105]], "relaxed_in": "r²SCAN+rVV10", "starting_structure": "a calculated one from the Alexandria database"}, "ground_state": {"method": "r²SCAN+rVV10", "program": "dft", "energy_above_hull_meV_per_atom": 14, "magnetic_order": "none"}, "notes_on_the_results": {"notes": ["In so narrow a gap the coupling may have inverted the bands, which this calculation doesn't check.", "Without the coupling, neither edge is a threefold level that lies clear of the other bands, so no split-off energy is given.", "The remaining notes are on the crystal's structure and ground state.", "The crystal's relaxation began in space group Immm with 12 atoms in the primitive cell, and ended within 0.03 Å of the higher symmetry of space group I4/mmm."]}, "run_times": {"this_property": ["r²SCAN single point, 2 runs (12 atoms): 16 s (36 k-points) and 20 s (147 k-points) on 4 vCPUs (Intel Xeon).", "r²SCAN single point with band energies (12 atoms, 72 k-points, bands at 60 k-points): 15 s on 16 vCPUs (Intel Xeon).", "r²SCAN single point with band energies (12 atoms, 72 k-points, bands at 15 k-points): 22 s on 4 vCPUs (Intel Xeon).", "r²SCAN+SOC single point with band energies (12 atoms, 75 k-points, with a search for the band edges over many further k-points): 16 s on 16 vCPUs (Intel Xeon).", "Together these used 12 vCPU-minutes."]}}